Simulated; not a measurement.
{"formula": "FeCuZn6", "space_group": "P4/mmm", "property": "plasma frequency and Fermi velocity", "method": {"name": "r²SCAN", "program": "The DFT code and BoltzTraP2 26.3.1", "known_error": "In our tests on 28 metals, its plasma frequencies missed the measured ones by 13% in the median and were mostly too high, most of all in the magnets Fe and FeSn, at 1.7 and 2.6 times the measured."}, "notes": ["BoltzTraP2 interpolated the bands from 4225 irreducible k-points. The sums over the Fermi surface are at 300 K, without spin–orbit coupling. The plasma frequency is Drude's, unscreened. All electrons are taken to have one mean free path λ, which isn't calculated. Correlations that make electrons heavier are left out.", "These are the figures of the magnetic order that is given, and can change much with that order.", "The remaining notes are on the crystal's structure and ground state.", "r²SCAN puts the magnetic metals Cr, Fe and Co too low in energy beside many of their compounds, so one that has been made can seem unstable, most of all where that element is among its competing phases.", "r²SCAN can give a metal moments that are too large, or that the real one lacks, and can choose the wrong order."], "structure": {"cell": {"a": 3.752, "c": 7.461}, "sites": [["Fe", "1a", 0, 0, 0], ["Cu", "1b", 0, 0, 0.5], ["Zn", "1c", 0.5, 0.5, 0], ["Zn", "1d", 0.5, 0.5, 0.5], ["Zn", "4i", 0, 0.5, 0.2506]], "relaxed_in": "r²SCAN", "starting_structure": "a calculated one from the Alexandria database"}, "values": {"plasma_frequency_eV": 4.87, "rms_fermi_velocity_1e5_m_per_s": 6.17, "resistivity_times_mean_free_path_1e-16_ohm_m2": 14.5, "lowest_plasma_frequency_eV": 2.94, "highest_plasma_frequency_eV": 5.59, "resistivity_times_mean_free_path_along_best_axis_1e-16_ohm_m2": 11.6, "resistivity_times_mean_free_path_along_worst_axis_1e-16_ohm_m2": 28.9}, "ground_state": {"method": "r²SCAN", "program": "dft", "energy_above_hull_meV_per_atom": 32, "magnetic_order": "antiferromagnetic"}, "notes_on_the_results": {"notes": ["The plasma frequency is 5.59 eV in the ab plane and 2.94 along c, with a root mean square of 4.87. On their own k-mesh, these sums have 0.31 states per eV and atom at the Fermi level.", "The resistivity times λ is 11.6 × 10⁻¹⁶ Ω m² in the ab plane and 28.9 along c, with a harmonic mean of 14.5."]}, "run_times": {"this_property": ["r²SCAN single point with band energies, 19 runs (16 atoms, 484 k-points, spin-polarised): from 29 s (bands at 45 k-points) to 92 s (bands at 320 k-points) on 16 vCPUs (AMD EPYC), summing to 20 min.", "BoltzTraP2, band interpolation and Boltzmann transport, 5 runs (16 atoms, 18 bands): from 13 s (45 irreducible k-points) to 41 s (1,620 irreducible k-points) on 4 vCPUs (AMD EPYC), summing to 2.0 min.", "BoltzTraP2, band interpolation and Boltzmann transport (16 atoms, 18 bands, 4,225 irreducible k-points): 96 s on 32 vCPUs (AMD EPYC).", "Together these used 6.3 vCPU-hours."]}}